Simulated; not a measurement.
{"formula": "ZrAs2O7", "space_group": "C2/c", "property": "band gap under pressure", "method": {"name": "r²SCAN, from cells of slightly less and more volume with the shape and atoms relaxed, at 0 K", "program": "dft", "known_error": "In our tests of r²SCAN on nine mostly stiff crystals without moments, the gap's dE/d ln V was on average 1.0 eV from the measured one and its dE/dP 7 meV per GPa, though a soft crystal's error per GPa can be many times that."}, "notes": ["The remaining notes are on the crystal's structure and ground state.", "The gap in r²SCAN is typically 20 to 30% too narrow, by our tests."], "caution": "Some of these results are doubtful; see the notes after them.", "values": {"gap_slope_with_pressure_meV_per_GPa": null, "gap_slope_with_log_volume_eV": null, "least_direct_gap_slope_with_log_volume_eV": null, "hydrostatic_bulk_modulus_GPa": 76.0}, "structure": {"cell": {"a": 7.156, "b": 8.314, "c": 9.847, "beta": 103.07}, "sites": [["Zr", "4a", 0, 0, 0], ["As", "8f", 0.1892, 0.3633, 0.2017], ["O", "4e", 0, 0.4651, 0.25], ["O", "8f", 0.1042, 0.1884, 0.1319], ["O", "8f", 0.1446, 0.1599, 0.6508], ["O", "8f", 0.2411, 0.0184, 0.9135]], "relaxed_in": "r²SCAN", "starting_structure": "a guess, made by putting other elements into another crystal's structure, and relaxing or resizing it with learned potentials"}, "ground_state": {"method": "r²SCAN", "program": "dft", "energy_above_hull_meV_per_atom": 0, "band_gap_eV": 4.74, "magnetic_order": "none"}, "notes_on_the_results": {"notes": ["With 2% less and more volume (steps of 0.02 in ln V), and the shape and atoms relaxed, the pressure changes by +1.52 and −1.52 GPa, which is a bulk modulus of 76.0 GPa. Each 1% of volume changes a by 0.38%, b by 0.49% and c by 0.08%, and the angles too.", "The r²SCAN gap changes by +73 meV when squeezed and by −85 meV when stretched. Those make no single slope. The squeezed side alone gives a dE/d ln V of −3.63 eV and the stretched side −4.24, and neither counts as a result.", "The least direct gap changes by +36 meV when squeezed and by −62 meV when stretched. Those make no single slope. The squeezed side alone gives a dE/d ln V of −1.82 eV and the stretched side −3.08, and neither counts as a result."]}, "run_times": {"this_property": ["r²SCAN relaxation in a fixed cell, 7 runs (20 atoms, 147 k-points): from 25 s (4 steps) to 47 s (6 steps) on 16 vCPUs (Intel Xeon), summing to 4.1 min.", "r²SCAN single point with band energies, 3 runs (20 atoms, 45 k-points, bands at 55 k-points): 13 to 14 s each on 16 vCPUs (Intel Xeon), summing to 40 s.", "Together these used 76 vCPU-minutes."]}}